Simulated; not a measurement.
{"formula": "PrRhIn", "space_group": "P-62m", "property": "electron–phonon coupling and superconductivity", "method": {"name": "Harmonic phonons and their coupling to the electrons by linear response in r²SCAN, without spin–orbit coupling, and then the isotropic Eliashberg equations, with an assumed μ* of 0.13, the conventional value (arXiv:cond-mat/9604124), which we take at the phonons' root mean square energy", "program": "our DFT code", "known_error": "In our tests on 39 superconductors it gave 0.3 to 5.5 times the measured transition temperature, and typically 1.3 times, on 20 its λ was typically 1.5 times the value inferred from experiment, and a few metals that hardly superconduct, or don't, got transitions of up to 12 K, but no crystal in those tests has 4f moments."}, "notes": ["The mesh of phonons stands for a supercell 12 Å wide. The electrons' smearing of 0.4 eV, with which the phonons were calculated, can hide a weak charge-density wave. For the sums over the Fermi surface, the phonons and their coupling were interpolated onto a much denser mesh.", "The 4f moments of Pr, which would break the pairs and could remove any transition, are left out.", "Our own script gets the gap at 0 K, which is Δ and not 2Δ, from the isotropic transition by Mitrović's fit, the coherence length from that gap, and the penetration depth from λ and the plasma energy, as means over directions for a crystal without defects.", "The remaining notes are on the crystal's structure and ground state.", "A real form can lie above another if it is made at high pressure or temperature. DFT can also misrank two forms, as r²SCAN puts rutile above anatase, and hcp Co above bcc.", "Pr is calculated as trivalent, with its 4f electrons held in the core, so their moment and levels are left out. Its PAW file is pslibrary's, regenerated with an added f projector that was set by agreement with VASP."], "caution": "Some of these results are doubtful; see the notes after them.", "values": {"electron_phonon_coupling_lambda": 0.65, "lambda_by_the_element_that_moves": {"Pr": 0.22, "Rh": 0.23, "In": 0.2}, "three_lowest_branches_share_of_lambda_percent": 28, "most_strongly_coupled_share_of_the_zone_that_gives_half_of_lambda_percent": 45, "superconducting_temperature_without_4f_moments_K": 2.1, "superconducting_temperature_at_other_mu_star_without_4f_moments_K": {"0.10": 3.0, "0.16": 1.4}, "superconducting_temperature_anisotropic_without_4f_moments_K": 2.2, "superconducting_temperature_by_mcmillans_formula_without_4f_moments_K": 2.3, "superconducting_temperature_by_allen_and_dynes_formula_without_4f_moments_K": 2.4, "superconducting_gap_without_4f_moments_meV": 0.33, "gap_spread_without_4f_moments_percent": 38, "london_penetration_depth_without_4f_moments_nm": 75, "coherence_length_without_4f_moments_nm": 150, "sommerfeld_coefficient_with_phonon_enhancement_mJ_per_K2_per_mol_of_formula_units": 8.4, "states_of_both_spins_at_fermi_level_per_eV_per_atom": 0.72, "plasma_energy_eV": 3.4, "root_mean_square_fermi_speed_1e6_m_per_s": 0.37, "coupling_weighted_logarithmic_mean_phonon_energy_meV": 9.6, "coupling_weighted_root_mean_square_phonon_energy_meV": 11, "lambda_times_mean_square_phonon_energy_meV2": 81, "phonon_energy_below_which_half_of_lambda_lies_meV": 11, "highest_phonon_energy_meV": 22}, "structure": {"cell": {"a": 7.628, "c": 4.064}, "sites": [["Pr", "3f", 0.4117, 0, 0], ["Rh", "1a", 0, 0, 0], ["Rh", "2d", "1/3", "2/3", 0.5], ["In", "3g", 0.7517, 0, 0.5]], "relaxed_in": "r²SCAN", "starting_structure": "a calculated one from the Materials Project"}, "ground_state": {"method": "r²SCAN", "program": "our DFT code", "energy_above_hull_meV_per_atom": 7, "magnetic_order_without_4f_moments": "none"}, "notes_on_the_results": {"notes": ["The anisotropic transition temperature is from equations that let the gap vary over the Fermi surface, and follow the density of states away from the Fermi level. At a quarter of that temperature, the middle 90% of the states at the Fermi level have gaps of 0.29 to 0.41 meV, a spread of 38% of their mean.", "With an eighth of the points on the mesh for the Fermi surface, λ comes out within 1%, and the transition within 0.1 K. The full mesh's density of states is within 3% of the converged one. The phonons' own mesh wasn't refined. At q = (0, 0, 0.5) and q = (0.5, 0, 0.5) in the reciprocal axes of the cell that is given, where a distortion would double the primitive cell, the phonons are merely interpolated, so an instability there could be missed.", "The remaining notes are on the crystal's structure and ground state.", "The crystal lies 7 meV per atom above another structure of this formula, one built by analogy with a form of PrRhAl, in space group Pnma."]}, "run_times": {"this_property": ["Our DFT code, r²SCAN single point, 2 runs (9 atoms): 9 s (54 k-points) and 20 s (588 k-points) on 4 vCPUs (AMD EPYC).", "Our DFT code, r²SCAN relaxation (9 atoms, 225 k-points, 5 steps): 19 s on 4 vCPUs (AMD EPYC).", "Our DFT code, r²SCAN relaxation (9 atoms, 588 k-points, 5 steps): 17 s on 16 vCPUs (AMD EPYC).", "Our DFT code, r²SCAN DFPT electron–phonon coupling with its ground state, Boltzmann resistivity and Eliashberg equations (9 atoms, 324 k-points, 12-point q-mesh, 6,144-point fine k- and q-mesh): 12 min on 60 vCPUs (Intel Xeon).", "Together these used 13 vCPU-hours."]}}